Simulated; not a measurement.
{"formula": "Ba4AuTe3", "space_group": "Pmmm", "property": "band gap", "method": {"name": "HSE06, without phonons or spin–orbit coupling", "program": "dft", "known_error": "In our tests HSE06 closed several narrow gaps, of up to 0.3 eV, and an optical one of 0.75 eV. A zero can also be false where the real crystal has a lower symmetry."}, "notes": ["The calculation keeps the crystal's symmetry, so it could miss a gap that needs orbitals or charges to order, or atoms to pair."], "caution": "Some of these results are doubtful; see the notes after them.", "structure": {"cell": {"a": 4.893, "b": 6.953, "c": 9.825}, "sites": [["Ba", "1a", 0, 0, 0], ["Ba", "1c", 0, 0, 0.5], ["Ba", "2t", 0.5, 0.5, 0.2432], ["Au", "1e", 0, 0.5, 0], ["Te", "1g", 0, 0.5, 0.5], ["Te", "2s", 0.5, 0, 0.2493]], "relaxed_in": "r²SCAN+rVV10", "starting_structure": "a calculated one from the Open Quantum Materials Database"}, "values": {"band_gap_eV": 0.0}, "ground_state": {"method": "r²SCAN+rVV10", "program": "dft", "energy_above_hull_meV_per_atom": 93, "band_gap_eV": 0.0, "band_gap_with_spin_orbit_eV": 0.0, "magnetic_order": "ferromagnetic", "kind_of_order_is_decided_in_this_method": false}, "notes_on_the_results": {"notes": ["HSE06 loses the moments that r²SCAN+rVV10 has, so its result is for a state without any.", "The remaining notes are on the crystal's structure and ground state.", "The crystal's relaxation began in space group Pm with 8 atoms in the primitive cell, and ended within 0.03 Å of the higher symmetry of space group Pmmm.", "The magnetic order is undecided, since no order with opposed spins was tried. DFT often gives a metal weak moments that the real one lacks, so this one's may not be real."]}, "run_times": {"this_property": ["HSE06 single point with band energies (8 atoms, 64 k-points, bands at 8 k-points, spin-polarised): 2.1 min on 32 vCPUs (Intel Xeon)."]}}